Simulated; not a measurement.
{"formula": "Rb2InNp3O12", "space_group": "C2/m", "property": "Bader charges", "method": {"name": "r²SCAN+U (U = 1 eV on Np), with Bader's analysis of the density", "program": "our DFT code", "known_error": "In our tests on over 100 crystals, our DFT code's and VASP's mean charges of an element differed by 0.01 e in the median, and by about 0.3 e at most, in perchlorates, where our DFT code's match a calculation with all the electrons."}, "notes": ["Sites are numbered by element in the order of the structure's list, and are given only where an element's atoms differ by 0.05 e or more.", "A Bader charge is not an oxidation state: in a salt it's usually smaller, and in an alloy it also counts how the atoms share the space.", "Our own script averages the atoms' charges, and gives any maximum of the density on a bond between two like atoms of a non-metal or metalloid to those atoms.", "The values leave out spin–orbit coupling.", "The remaining notes are on the crystal's structure and ground state.", "The ground state's moments on neptunium are the spins alone, without the orbital moments that spin–orbit coupling brings. The real moments on neptunium, and their order, may be quite different, or they may vanish.", "With spin–orbit coupling a gap in r²SCAN+U is usually too narrow, so it needn't be nearer the real one than the gap without.", "r²SCAN+U can choose the wrong magnetic order, or give one to a crystal that really has none.", "With a U, an order of the f orbitals can distort a crystal far more than it really does."], "values": {"mean_charges_e": {"Rb": 0.93, "In": 2.06, "Np": 2.91, "O": -1.05}, "charges_of_unlike_sites_e": {"Np1": 2.98, "Np2": 2.87, "O1": -1.01, "O2": -1.09, "O3": -1.06, "O4": -1.06}, "mean_basin_volumes_Å3": {"Rb": 32.1, "In": 11.5, "Np": 13.8, "O": 16.9}}, "structure": {"cell": {"a": 12.881, "b": 7.865, "c": 7.612, "beta": 122.05}, "sites": [["Rb", "4i", 0.3905, 0, 0.6534], ["In", "2a", 0, 0, 0], ["Np", "2c", 0, 0, 0.5], ["Np", "4e", 0.25, 0.25, 0], ["O", "4i", 0.0666, 0, 0.3268], ["O", "4i", 0.3177, 0, 0.0705], ["O", "8j", 0.1204, 0.1877, 0.6793], ["O", "8j", 0.129, 0.1988, 0.0669]], "relaxed_in": "r²SCAN+U (U = 1 eV on Np)", "starting_structure": "a calculated one from the Alexandria database"}, "ground_state": {"method": "r²SCAN+U", "program": "our DFT code", "energy_above_hull_meV_per_atom": 51, "magnetic_order": "antiferromagnetic"}, "notes_on_the_results": {"notes": ["The basins leave out 2% of the cell, where the density is under 0.001 electrons per bohr³.", "The remaining notes are on the crystal's structure and ground state.", "The crystal's relaxation began in space group R-3m with 18 atoms in the primitive cell, and didn't keep that symmetry."]}, "run_times": {"this_property": ["Our DFT code, r²SCAN+U single point with Bader charges (18 atoms, 5×5×5 k-mesh, spin-polarised): 44 s on 16 vCPUs (AMD EPYC)."]}}